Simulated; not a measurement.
{"formula": "K2MgZr2S6", "space_group": "C2/m", "property": "Bader charges", "method": {"name": "r²SCAN+rVV10, with Bader's analysis of the density", "program": "our DFT code", "known_error": "In our tests on over 100 crystals, our DFT code's and VASP's mean charges of an element differed by 0.01 e in the median, and by about 0.3 e at most, in perchlorates, where our DFT code's match a calculation with all the electrons."}, "notes": ["A Bader charge is not an oxidation state: in a salt it's usually smaller, and in an alloy it also counts how the atoms share the space.", "Our own script averages the atoms' charges, and gives any maximum of the density on a bond between two like atoms of a non-metal or metalloid to those atoms.", "The remaining notes are on the crystal's structure and ground state.", "The gap in r²SCAN+rVV10 is typically 20 to 30% too narrow, by our tests."], "structure": {"cell": {"a": 6.472, "b": 11.231, "c": 7.705, "beta": 105.94}, "sites": [["K", "4g", 0, 0.1643, 0], ["Mg", "2c", 0, 0, 0.5], ["Zr", "4h", 0, 0.3334, 0.5], ["S", "4i", 0.277, 0, 0.3071], ["S", "8j", 0.2329, 0.1696, 0.693]], "relaxed_in": "r²SCAN+rVV10", "starting_structure": "a calculated one from the Alexandria database"}, "values": {"mean_charges_e": {"K": 0.82, "Mg": 1.71, "Zr": 2.23, "S": -1.3}, "mean_basin_volumes_Å3": {"K": 21.1, "Mg": 5.8, "Zr": 12.3, "S": 31.7}}, "ground_state": {"method": "r²SCAN+rVV10", "program": "our DFT code", "energy_above_hull_meV_per_atom": 0, "magnetic_order": "none"}, "notes_on_the_results": {"notes": ["The basins leave out 2% of the cell, where the density is under 0.001 electrons per bohr³."]}, "run_times": {"this_property": ["Our DFT code, r²SCAN+rVV10 single point with Bader charges (11 atoms, 180 k-points): 11 s on 16 vCPUs (Intel Xeon)."]}}